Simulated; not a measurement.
{"formula": "FeCu3", "space_group": "P-6m2", "property": "relaxed structure and formation energy", "method": {"name": "r²SCAN", "program": "dft", "known_error": "On magnetic metals in our tests, it missed measured formation enthalpies by 0.08 eV per atom and volumes by 2% on average. Its competing phases and elements may have used any of our builds. Put on one zero, their energies agreed within 0.13 meV per atom in nine of ten, but about one magnetic run in fifty ended in another state."}, "notes": ["A learned potential took the relaxation's first steps, and DFT finished it. No distortion of lower symmetry was looked for, except any that an order of spins or orbitals brings, so the crystal may be unstable against one.", "The hull is built from a list of measured and predicted phases of these elements, in the same method. Most of those were relaxed by a learned potential and then loosely by DFT, which in a few left the potential's cell as it was.", "In our tests the cohesive energies of 22 transition metals missed by 0.4 eV per atom on average, and a compound carries its elements' errors in proportion.", "The states at the Fermi level are averaged over about 0.1 eV.", "A label such as Cu1 counts that element's sites, in the structure's order.", "The formation energy is relative to ferromagnetic bcc Fe and fcc Cu.", "r²SCAN puts the magnetic metals Cr, Fe and Co too low in energy beside many of their compounds, so one that has been made can seem unstable, most of all where that element is among its competing phases. In our tests, the formation energies of CoSb, Co₂P, Zr₂Co, HfCo₂, FeGe, FeSi and Cr₃Si lay about 0.1 to 0.2 eV per atom above measured ones, but those of Pt's alloys with Cr or Fe (CrPt₃, FePt, FePt₃ and Fe₃Pt) lay about as far below.", "r²SCAN can give a metal moments that are too large, or that the real one lacks, and can choose the wrong order."], "values": {"formation_energy_eV_per_atom": 0.095, "energy_above_hull_meV_per_atom": 95, "cohesive_energy_eV_per_atom": 3.99, "band_gap_eV": 0.0, "states_at_fermi_level_per_eV_per_atom": 0.42, "unenhanced_sommerfeld_coefficient_mJ_per_K2_per_mol_of_atoms": 0.99, "density_g_per_cm3": 8.79, "volume_Å3_per_atom": 11.64, "magnetic_order": "ferromagnetic", "kind_of_order_is_decided_in_this_method": true, "net_moment_μB_per_formula_unit": 2.86, "dimensions_of_bonding": 3, "is_polar": false, "nearest_neighbours_Å": {"Cu–Cu": 2.53, "Fe–Fe": 2.53}, "neighbours": {"Fe": "6 Fe at 2.53 Å and 6 Cu at 2.58 Å [anticuboctahedron]", "Cu1": "12 Cu (6 at 2.53 and 6 at 2.54 Å) [anticuboctahedron]", "Cu2": "9 Cu (6 at 2.53 and 3 at 2.54 Å) and 3 Fe at 2.58 Å [anticuboctahedron]"}, "lowest_mixture_of_other_formulas": [{"formula": "Cu", "share_of_atoms": 0.75}, {"formula": "Fe", "share_of_atoms": 0.25}], "energy_above_that_mixture_meV_per_atom": 95}, "structure": {"cell": {"a": 2.528, "c": 8.409}, "sites": [["Fe", "1a", 0, 0, 0], ["Cu", "1b", 0, 0, 0.5], ["Cu", "2h", "1/3", "2/3", 0.2526]], "relaxed_in": "r²SCAN", "before_relaxation": {"source": "a calculated one from the Alexandria database", "space_group": "P-6m2", "cell": {"a": 2.55, "c": 8.483}, "sites": [["Fe", "1a", 0, 0, 0], ["Cu", "1b", 0, 0, 0.5], ["Cu", "2h", "1/3", "2/3", 0.2506]]}}, "notes_on_the_results": {"notes": ["Another structure of this formula, one from the Materials Project in space group Cmmm, lies 7 meV per atom above the crystal."]}, "run_times": {"relaxation_and_ground_state": ["The learned potential PET-OMat, first guess at the structure, which DFT may not use (4 atoms): 7 s on 4 vCPUs (AMD EPYC).", "r²SCAN single point, 9 runs: from 10 s (4 atoms, 243 k-points, spin-polarised) to 53 s (8 atoms, 588 k-points, spin-polarised, light settings) on 4 vCPUs (Intel Xeon), summing to 3.7 min.", "r²SCAN single point, 5 runs (spin-polarised): from 13 s (16 atoms, 240 k-points, light settings) to 45 s (16 atoms, 384 k-points, light settings) on 16 vCPUs, summing to 2.4 min.", "r²SCAN relaxation (4 atoms, 1,125 k-points, spin-polarised, 5 steps): 26 s on 4 vCPUs (Intel Xeon).", "r²SCAN relaxation, 3 runs (spin-polarised): from 10 s (8 atoms, 405 k-points, 6 steps) to 57 s (8 atoms, 2,704 k-points, 4 steps) on 16 vCPUs, summing to 94 s.", "r²SCAN single point with band energies (4 atoms, 5,408 k-points, bands at 358 k-points, spin-polarised): 9 s on 16 vCPUs (AMD EPYC).", "Together these used 82 vCPU-minutes."]}}